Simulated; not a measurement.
{"formula": "NiU3O10", "space_group": "P-1", "property": "effective masses", "method": {"name": "r²SCAN+U without spin–orbit coupling or phonons, as the bare bands' conductivity masses, averaged over each edge's carriers at 300 K", "program": "The DFT code and BoltzTraP2 26.3.1"}, "notes": ["A carrier's mass is the harmonic mean over directions.", "The distance to the next band is the least at one k-point, among the states within 0.1 eV of the edge.", "The moments are held in their order, which a real crystal may have lost at 300 K. Another order, even of nearly the same energy, can halve or double a heavy mass.", "Values are capped at 50 mₑ. A heavier mass is only rough, and the interpolation's noise can make it far too light.", "These masses can depend strongly on the U, and with the same U two codes differed by a quarter in one of our tests. Real carriers in such a crystal may hop as small polarons, which are left out.", "In reality an actinide's 5f bands are much changed by spin–orbit coupling and by correlation, which are left out, so the figures for any edge that is made of them are only a rough guide.", "The remaining notes are on the crystal's structure and ground state.", "In our tests on oxides of divalent Mn or Ni, the gap in r²SCAN with a U was mostly too narrow, by up to 1.8 eV.", "With spin–orbit coupling a gap in r²SCAN+U is usually too narrow, so it needn't be nearer the real one than the gap without.", "r²SCAN+U can choose the wrong magnetic order, or give one to a crystal that really has none."], "caution": "Some of these results are doubtful; see the notes after them.", "values": {"electron_mass_mₑ": "over 50", "electron_masses_by_direction_mₑ": {"at 14° from [1−1−1]": "over 50", "at 22° from [1−11]": "over 50", "at 22° from [11−1]": "over 50"}, "electron_density_of_states_mass_mₑ": 23, "effective_density_of_conduction_states_at_300_K_per_cm3": 2.7e+21, "distance_to_the_next_conduction_band_of_its_spin_eV": 0.03, "hole_mass_mₑ": 7.4, "hole_masses_by_direction_mₑ": {"at 11° from a": 3.9, "at 28° from the normal to the ac plane": 11, "at 11° from the normal to the ab plane": 19}, "hole_density_of_states_mass_mₑ": 11, "effective_density_of_valence_states_at_300_K_per_cm3": 9.4e+20, "distance_to_the_next_valence_band_of_its_spin_eV": 0.0}, "structure": {"cell": {"a": 5.497, "b": 5.554, "c": 7.569, "alpha": 70.76, "beta": 70.64, "gamma": 73.11}, "sites": [["Ni", "1a", 0, 0, 0], ["U", "1b", 0, 0, 0.5], ["U", "2i", 0.4717, 0.5526, 0.2265], ["O", "2i", 0.0881, 0.9196, 0.2524], ["O", "2i", 0.2265, 0.3334, 0.3513], ["O", "2i", 0.2869, 0.2356, 0.8715], ["O", "2i", 0.3088, 0.69, 0.9628], ["O", "2i", 0.3212, 0.7153, 0.531]], "relaxed_in": "r²SCAN+U (U = 2.4 eV on Ni and 1 eV on uranium)", "starting_structure": "a calculated one from the Open Quantum Materials Database"}, "ground_state": {"method": "r²SCAN+U", "program": "dft", "energy_above_hull_meV_per_atom": 0, "magnetic_order": "antiferromagnetic"}, "notes_on_the_results": {"notes": ["Electrons: 83 mₑ at 14° from [1−1−1], 240 at 22° from [1−11] and 610 at 22° from [11−1], with a harmonic mean of 170. Their density-of-states mass, with all bands and valleys, is 22.9 mₑ. At the edge's own wavevector, the next band of its spin lies 0.07 eV higher. Among the states within 0.1 eV of the edge, that vertical distance falls to about 0.03 eV.", "The magnetic cell is twice as large as the crystal's primitive cell. That folds the bands, so the next band can be the same one, brought from another wavevector."], "on_the_method": {"known_error": "We have no test on magnets or on bands as narrow as its electrons' and holes', whose masses depend strongly on the functional and the U, and whose real carriers often hop as small polarons."}}, "run_times": {"this_property": ["r²SCAN+U single point with band energies, 8 runs (28 atoms, 120 k-points, spin-polarised): from 2.5 min (bands at 71 k-points) to 4.1 min (bands at 160 k-points) on 16 vCPUs (AMD EPYC), summing to 27 min.", "BoltzTraP2, band interpolation and Boltzmann transport (28 atoms, 36 bands, 606 irreducible k-points): 13 s on 4 vCPUs (Intel Xeon).", "Together these used 7.2 vCPU-hours."]}}